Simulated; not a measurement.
{"material": "amorphous As₂₇Se₇₃", "nominal_atomic_percent": {"As": 27.0, "Se": 73.0}, "how_its_cells_were_made": "A learned potential (a NEP) cooled 6 melts of about 100 atoms (starting temperature 1200 K) at 0.7 K/ps, under 0.3 GPa, and another, PET-MAD, annealed them. VASP, in r²SCAN+rVV10 without spin, then relaxed each glass's atoms and volume at 0 K. The melts were cooled under a load, which was chosen to bring six trial glasses near their measured densities. So fast a quench leaves more disorder than a real glass has, and the composition may really crystallise or unmix.", "cell": "Number 2 of 6. One cell's values scatter about the glass's.", "atoms_in_the_cell": {"As": 28, "Se": 75}, "structure": {"method": "A learned potential's quench, last relaxed in r²SCAN+rVV10 by our DFT code.", "cubic_cell_side_angstrom": 14.417, "positions_angstrom": {"As": [[8.61, 3.5, 1.38], [10.91, 3.83, 6.01], [11.99, 0.65, 12.79], [12.08, 10.5, 7.57], [2.47, 6.16, 9.05], [3.53, 8.67, 5.76], [6.64, 9.36, 12.65], [8.36, 9.53, 7.8], [1.06, 11.72, 12.93], [3.77, 12.84, 2.96], [3.63, 5.7, 2.63], [7.51, 12.46, 9.63], [14.2, 9.02, 10.09], [1.08, 11.0, 6.54], [12.41, 7.16, 12.46], [1.09, 0.89, 12.34], [7.19, 5.0, 4.03], [1.93, 9.06, 1.09], [13.89, 1.9, 2.53], [11.15, 4.26, 13.28], [5.54, 2.88, 10.89], [7.94, 9.16, 1.83], [8.78, 11.17, 4.5], [8.7, 1.83, 10.44], [9.55, 12.39, 13.45], [11.91, 13.34, 1.74], [6.62, 0.52, 3.12], [5.51, 7.93, 8.83]], "Se": [[2.35, 10.37, 4.48], [0.63, 5.25, 1.41], [7.35, 2.19, 6.22], [8.25, 5.75, 0.58], [2.6, 1.55, 2.85], [7.08, 12.67, 7.24], [9.23, 2.84, 13.53], [2.49, 0.0, 8.95], [4.21, 9.91, 1.02], [10.3, 6.13, 5.73], [11.3, 7.8, 0.12], [13.95, 3.34, 0.61], [13.55, 6.54, 2.7], [1.6, 8.32, 13.21], [13.14, 8.45, 1.42], [12.81, 11.69, 3.29], [13.66, 7.44, 8.25], [1.82, 13.91, 3.92], [2.15, 1.84, 10.36], [9.9, 9.43, 5.95], [5.87, 4.53, 12.68], [12.18, 2.77, 11.66], [13.19, 13.15, 5.09], [10.95, 3.68, 8.4], [11.45, 1.92, 3.11], [10.45, 5.94, 11.7], [12.09, 9.19, 11.24], [5.63, 6.76, 3.44], [9.08, 0.57, 8.32], [6.79, 0.84, 11.48], [8.53, 0.85, 4.62], [1.19, 5.43, 10.93], [9.37, 10.88, 9.52], [14.0, 11.19, 9.1], [5.69, 3.3, 4.98], [3.83, 4.3, 13.8], [5.46, 11.18, 9.89], [13.67, 14.11, 11.37], [2.62, 10.1, 12.1], [13.59, 9.62, 5.91], [5.28, 13.7, 4.66], [8.85, 14.18, 0.5], [0.16, 3.7, 7.21], [1.19, 11.32, 0.97], [13.5, 5.65, 9.78], [11.32, 1.36, 8.27], [9.95, 10.29, 2.57], [13.96, 0.01, 1.03], [3.9, 0.26, 1.34], [2.63, 13.44, 12.48], [13.21, 4.65, 5.59], [10.75, 4.04, 2.39], [9.13, 7.43, 8.75], [4.01, 4.39, 8.47], [5.04, 11.45, 7.41], [7.97, 5.96, 6.13], [11.51, 12.72, 6.68], [2.71, 4.95, 4.74], [6.8, 9.95, 4.04], [6.21, 11.63, 12.61], [4.43, 3.63, 1.6], [4.99, 6.11, 7.22], [1.81, 7.1, 4.94], [8.79, 9.02, 13.52], [7.36, 3.68, 9.55], [7.32, 7.2, 10.24], [8.99, 7.04, 2.42], [3.96, 7.36, 10.55], [1.22, 1.87, 6.1], [11.87, 11.9, 14.26], [10.23, 13.81, 11.6], [5.46, 8.19, 0.12], [0.62, 0.15, 7.57], [7.55, 12.94, 2.09], [2.48, 9.48, 7.82]]}}, "density": {"method": "The volume that VASP's r²SCAN+rVV10 gave after the learned potential's quench.", "known_error": "It was about 4% under the measured density in 32 chalcogenide glasses and films.", "g_per_cm3": 4.44}, "thermal_conductivity": {"method": "Calculated by the harmonic theory of Allen and Feldman, in r²SCAN+rVV10 without spin, by our plane-wave PAW DFT code. That relaxed the cell's atoms again at its volume, to 0.003 eV/Å, and found its force constants by perturbation theory, at 300 eV and Γ. They were interpolated to 4×4×4 wavevectors. The long-ranged forces of the Born charges are left out in this cell, where the filled and empty levels at that k-point, which may be a defect's, lie within 0.5 eV, and the levels there are smeared by 0.05 eV. A mode's diffusivity sums its couplings to the others by the heat flux, and we gave that sum's delta function a Gaussian's standard deviation of 0.35 meV, which is four spacings of the lower half of the modes. The modes have Bose–Einstein statistics, and the structure is frozen at every temperature. Anharmonicity, the long free paths of sound waves, any electrons' heat and a film's interfaces are left out.", "known_error": "It usually reads low, and it failed its check on changes. For about 35 chalcogenide glasses and films at room temperature, it gave a median of about 0.75 of the measured value, and 0.6 to 1.15 for eight in ten. Most bulk selenides read about 0.7, as did Ge₂Sb₂Te₅, the best-measured film, while one laboratory's films and two Te-rich glasses mostly read high. It followed the changes among bulk Ge–Ga–Se glasses, but among like tellurides it did worse than assuming none. Other temperatures are unchecked, and many such glasses soften or crystallise below 600 K.", "at_300_k_w_per_m_k": 0.146, "along_x_y_and_z_at_300_k_w_per_m_k": [0.148, 0.145, 0.144], "by_temperature_w_per_m_k": {"100 K": 0.133, "150 K": 0.14, "200 K": 0.143, "250 K": 0.145, "300 K": 0.146, "400 K": 0.147, "500 K": 0.147, "600 K": 0.147}}, "run_times": ["r²SCAN+rVV10 relaxation, perturbation theory and Allen–Feldman sums in our DFT code (103 atoms): 960 s on 16 vCPUs (AMD EPYC)."]}